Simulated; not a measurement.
{"formula": "Bi6ZnP2O14F2", "space_group": "C2/c", "property": "orbital make-up of the electronic states", "method": {"name": "r²SCAN, with Löwdin's projections of the states", "program": "our DFT code", "known_error": "In our tests on 61 crystals, our DFT code and VASP agreed within 0.05 eV on a centre and 1 point on a share nine times in ten, but another choice of orbitals often changes a share by 10 to 60% of itself, and typically moves a centre by 0.1 eV, or by 0.3 for an early metal's d and 0.7 for a metal's p."}, "notes": ["Our DFT code projects the states on free atoms' orbitals, made orthogonal by Löwdin's method, and our own script averages over energy, so counts and shares are approximate.", "A shell's centre is the mean energy of the middle 80% of its filled states, over all its element's atoms, and its marks are the means around their 10% and 90% points. Its count includes its share of the bonds, so a formally empty shell has one too.", "What a shell has below the lowest energy that is counted, as in the 2s bands of N, O and F, is left out, so its count can be short.", "In our tests against measurement (in arXiv:1505.05245 and arXiv:2007.11150), r²SCAN put the d states of Zn and Cd 1.6 to 3.2 eV too high.", "Energies are from the valence-band top, and states are counted down to −12 eV, or −17 for Bi 6s and Zn 3d. A shell may have gaps between its marks, so its centre is a mean and needn't be a level. Weight in a distant band can pull a mark far out, and the centre too.", "The shares of the highest filled and the lowest empty state are means over any states that are degenerate with them. Those within 0.3 eV can differ, since a flatter band nearby can outweigh that state.", "The rest of the states lies in shells that aren't named, such as most elements' outer s, or in no orbital, as between the atoms. Most metals' empty p shells aren't projected on, so their neighbours' counts and shares take in part of that weight.", "These states are calculated without spin–orbit coupling, which would split Bi 6p.", "The remaining notes are on the crystal's structure and ground state.", "With spin–orbit coupling a gap in r²SCAN is usually too narrow, so it needn't be nearer the real one than the gap without."], "caution": "The crystal's structure or ground state is in some doubt; see the notes after the results.", "structure": {"cell": {"a": 16.751, "b": 5.598, "c": 16.753, "beta": 109.24}, "sites": [["Bi", "8f", 0.0626, 0.3944, 0.1686], ["Bi", "8f", 0.104, 0.0738, 0.825], ["Bi", "8f", 0.2029, 0.0607, 0.6695], ["Zn", "4a", 0, 0, 0], ["P", "8f", 0.1299, 0.483, 0.4964], ["O", "4e", 0, 0.1875, 0.25], ["O", "4e", 0, 0.706, 0.25], ["O", "8f", 0.0666, 0.033, 0.1137], ["O", "8f", 0.0736, 0.3064, 0.9595], ["O", "8f", 0.0922, 0.2463, 0.4588], ["O", "8f", 0.1678, 0.4833, 0.5927], ["O", "8f", 0.1673, 0.1956, 0.2584], ["O", "8f", 0.1698, 0.2951, 0.7552], ["F", "8f", 0.2101, 0.4829, 0.9659]], "relaxed_in": "r²SCAN", "starting_structure": "a calculated one from the Materials Project"}, "values": {"filled_shells": {"Bi 6s": {"electrons_per_atom": 1.8, "centre_eV": -8.07, "lower_mark_eV": -9.9, "upper_mark_eV": -0.9}, "Bi 6p": {"electrons_per_atom": 1.3, "centre_eV": -3.32, "lower_mark_eV": -5.3, "upper_mark_eV": -1.0}, "Zn 3d": {"electrons_per_atom": 9.9, "centre_eV": -4.14, "lower_mark_eV": -5.0, "upper_mark_eV": -2.1}, "P 3p": {"electrons_per_atom": 1.1, "centre_eV": -5.55, "lower_mark_eV": -7.8, "upper_mark_eV": -2.7}, "O 2p": {"electrons_per_atom": 5.0, "centre_eV": -2.67, "lower_mark_eV": -6.1, "upper_mark_eV": -0.6}, "F 2p": {"electrons_per_atom": 5.6, "centre_eV": -6.0, "lower_mark_eV": -9.0, "upper_mark_eV": -3.7}}, "shares_within_0.3_eV_of_the_valence_band_top_percent": {"O 2p": 76, "Bi 6s": 11, "Bi 6p": 5, "Zn 3d": 4, "the rest": 3}, "shares_within_0.3_eV_of_the_conduction_band_bottom_percent": {"Bi 6p": 74, "O 2p": 8, "Bi 6s": 4, "the rest": 14}, "shares_of_the_highest_filled_state_percent": {"O 2p": 75, "Bi 6s": 10, "Zn 3d": 6, "Bi 6p": 5, "the rest": 3}, "shares_of_the_lowest_empty_state_percent": {"Bi 6p": 76, "O 2p": 6, "Bi 6s": 5, "the rest": 12}}, "ground_state": {"method": "r²SCAN", "program": "our DFT code", "energy_above_hull_meV_per_atom": 77, "magnetic_order": "none"}, "notes_on_the_results": {"notes": ["The remaining notes are on the crystal's structure and ground state.", "The ground state's band edges weren't searched for again with spin–orbit coupling, so its gap with that may be too wide.", "Without spin–orbit coupling, a wide gap in r²SCAN of an oxide of Bi is typically within about 10% of the measured edge of absorption."]}, "run_times": {"this_property": ["Our DFT code, r²SCAN single point with density of states (50 atoms, 5×5×5 k-mesh, 11×11×11 k-mesh for the density of states): 13 min on 16 vCPUs (Intel Xeon)."]}}